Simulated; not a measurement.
{"formula": "Ba3Ca3Mo2N8", "space_group": "P2_12_12_1", "property": "spin–orbit splittings at the band edges", "method": {"name": "r²SCAN with spin–orbit coupling", "program": "dft", "known_error": "In our tests on 11 semiconductors with no atom heavier than tellurium, r²SCAN's split-off energies were typically 5% under the measured ones (in Carrier and Wei, arXiv:cond-mat/0403409), while its gaps are usually too narrow, and its spin splittings have had only one test against measurement (Sakano et al., arXiv:1205.3005)."}, "notes": ["The bands, and so the gap, were made self-consistent with spin–orbit coupling, with no atom moved.", "Coordinates of k are in the reciprocal axes of the conventional cell.", "The remaining notes are on the crystal's structure and ground state.", "The gap in r²SCAN is typically 20 to 30% too narrow, by our tests."], "values": {"r²SCAN_gap_without_the_coupling_eV": 2.64, "r²SCAN_gap_with_the_coupling_eV": 2.63, "valence_top_at": "Γ", "conduction_bottom_at": "near k = (0, 0, 0.33)", "valence_spin_splitting_meV": 0, "valence_spin_splitting_coefficient_α_eV_Å": "under 0.05", "conduction_spin_splitting_meV": 7}, "structure": {"cell": {"a": 9.628, "b": 10.256, "c": 11.806}, "sites": [["Ba", "4a", 0.0648, 0.0081, 0.3661], ["Ba", "4a", 0.0709, 0.5168, 0.6285], ["Ba", "4a", 0.1154, 0.7207, 0.8959], ["Ca", "4a", 0.1417, 0.2068, 0.116], ["Ca", "4a", 0.2227, 0.1322, 0.6505], ["Ca", "4a", 0.211, 0.6282, 0.3566], ["Mo", "4a", 0.0486, 0.3453, 0.3601], ["Mo", "4a", 0.0377, 0.8472, 0.6276], ["N", "4a", 0.0546, 0.9834, 0.0809], ["N", "4a", 0.0754, 0.468, 0.9425], ["N", "4a", 0.0792, 0.242, 0.7858], ["N", "4a", 0.0706, 0.739, 0.2226], ["N", "4a", 0.1301, 0.2474, 0.4764], ["N", "4a", 0.1332, 0.7487, 0.5204], ["N", "4a", 0.1837, 0.4058, 0.2605], ["N", "4a", 0.1724, 0.9195, 0.7239]], "relaxed_in": "r²SCAN", "starting_structure": "a calculated one from the Materials Project"}, "ground_state": {"method": "r²SCAN", "program": "dft", "energy_above_hull_meV_per_atom": 15, "magnetic_order": "none"}, "notes_on_the_results": {"notes": ["Without the coupling, neither edge is a threefold level that lies clear of the other bands, so no split-off energy is given.", "Spins at the valence edge: the band's two branches lie within 1 meV of each other. Near Γ they have no splitting that is linear in k, or one with a coefficient under 0.05 eV Å. The fit gives about 0.026, which is too small to be resolved here.", "Spins at the conduction edge: the band's two branches lie 6.7 meV apart. The edge lies 0.089 Å⁻¹ from the zone-boundary point k = (0, 0, 0.5), where time reversal makes them meet, and 12 meV lower than the band there. That is more than the splitting, so the edge has been moved by something else, and no linear coefficient describes it. Close to that point the band's branches part by 2αk, with α of 0.26 eV Å along [0 0 1] and next to nothing across it, which doesn't count as the edge's."]}, "run_times": {"this_property": ["r²SCAN+SOC single point with band energies (64 atoms, 8 k-points, with a search for the band edges over many further k-points): 12 min on 16 vCPUs (AMD EPYC)."]}}